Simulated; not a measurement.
{"formula": "CaScFe2Si2C", "space_group": "Cm", "property": "magnetic moments under pressure", "method": {"name": "r²SCAN, from cells of slightly less and more volume with the shape and atoms relaxed, at 0 K", "program": "dft", "known_error": "In our tests of r²SCAN on three strongly magnetic metals, the net moment's fall with pressure was within 12% of the measured one in two of them, but three times too small in YFe₂, and in 29 crystals whose d ln m/d ln V was 1 or more, another meta-GGA found no magnetic order in half, and typically differed by a factor of two in the rest."}, "notes": ["The remaining notes are on the crystal's structure and ground state.", "r²SCAN puts the magnetic metals Cr, Fe and Co too low in energy beside many of their compounds, so one that has been made can seem unstable, most of all where that element is among its competing phases.", "r²SCAN can give a metal moments that are too large, or that the real one lacks, and can choose the wrong order."], "values": {"log_moment_slope_with_log_volume": 5.98, "hydrostatic_bulk_modulus_GPa": 96.6}, "structure": {"cell": {"a": 10.347, "b": 3.887, "c": 6.688, "beta": 129.5}, "sites": [["Ca", "2a", 0, 0, 0], ["Sc", "2a", 0.1194, 0, 0.6628], ["Fe", "2a", 0.3663, 0, 0.5278], ["Fe", "2a", 0.7697, 0, 0.1415], ["Si", "2a", 0.4093, 0, 0.2362], ["Si", "2a", 0.7219, 0, 0.4367], ["C", "2a", 0.5731, 0, 0.8268]], "relaxed_in": "r²SCAN", "starting_structure": "a calculated one from the Open Quantum Materials Database"}, "ground_state": {"method": "r²SCAN", "program": "dft", "energy_above_hull_meV_per_atom": 61, "magnetic_order": "ferrimagnetic", "kind_of_order_is_decided_in_this_method": false}, "notes_on_the_results": {"notes": ["With 2% less and more volume (steps of 0.02 in ln V), and the shape and atoms relaxed, in the same magnetic order, the pressure changes by +2.03 and −1.84 GPa, which is a bulk modulus of 96.6 GPa. Each 1% of volume changes a by 0.35%, b by 0.29% and c by 0.38%, and the angles too.", "The integral of the spin density's size, which is 0.43 μB per atom, changes by −12.80% when squeezed and by +11.11% when stretched, so d ln m/d ln V is 5.98. The net moment changes by +0.017 and −0.015 μB per formula unit."]}, "run_times": {"this_property": ["r²SCAN relaxation in a fixed cell, 9 runs (7 atoms, 980 k-points, spin-polarised): from 38 s (2 steps) to 81 s (4 steps) on 16 vCPUs (AMD EPYC), summing to 8.8 min."]}}